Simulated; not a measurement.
{"formula": "Os2O5", "space_group": "C2/c", "property": "Bader charges", "method": {"name": "r²SCAN, with Bader's analysis of the density", "program": "our DFT code", "known_error": "In our tests on over 100 crystals, our DFT code's and VASP's mean charges of an element differed by 0.01 e in the median, and by about 0.3 e at most, in perchlorates, where our DFT code's match a calculation with all the electrons."}, "notes": ["Sites are numbered by element in the order of the structure's list, and are given only where an element's atoms differ by 0.05 e or more.", "A Bader charge is not an oxidation state: in a salt it's usually smaller, and in an alloy it also counts how the atoms share the space.", "Our own script averages the atoms' charges, and gives any maximum of the density on a bond between two like atoms of a non-metal or metalloid to those atoms.", "The values leave out spin–orbit coupling.", "The remaining notes are on the crystal's structure and ground state.", "The magnetic orders were compared without spin–orbit coupling, which is strong on Os, and can change which is lowest.", "r²SCAN can choose the wrong magnetic order, or give one to a crystal that really has none."], "caution": "The crystal's structure or ground state is in some doubt; see the notes after the results.", "structure": {"cell": {"a": 12.352, "b": 4.736, "c": 5.319, "beta": 102.06}, "sites": [["Os", "8f", 0.141, 0.2443, 0.283], ["O", "4e", 0, 0.4087, 0.25], ["O", "8f", 0.104, 0.0633, 0.9679], ["O", "8f", 0.2015, 0.4193, 0.631]], "relaxed_in": "r²SCAN", "starting_structure": "a calculated one from the Open Quantum Materials Database"}, "values": {"mean_charges_e": {"Os": 2.37, "O": -0.95}, "charges_of_unlike_sites_e": {"O1": -0.88, "O2": -0.88, "O3": -1.05}, "mean_basin_volumes_Å3": {"Os": 10.7, "O": 10.9}}, "ground_state": {"method": "r²SCAN", "program": "our DFT code", "energy_above_hull_meV_per_atom": 0, "magnetic_order": "antiferromagnetic"}, "notes_on_the_results": {"notes": ["The remaining notes are on the crystal's structure and ground state.", "Without a U, the gap in r²SCAN of a compound with moments on an open d shell can be several times too narrow."]}, "run_times": {"this_property": ["Our DFT code, r²SCAN single point with Bader charges (14 atoms, 288 k-points, spin-polarised): 66 s on 16 vCPUs (Intel Xeon)."]}}